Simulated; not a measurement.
{"formula": "TlInGa2I8", "space_group": "I-4m2", "property": "relaxed structure and formation energy", "method": {"name": "r²SCAN+rVV10", "program": "our DFT code"}, "notes": ["A learned potential took the relaxation's first steps, and DFT finished it. No distortion of lower symmetry was looked for, except any that an order of spins or orbitals brings, so the crystal may be unstable against one.", "The values with spin–orbit coupling rest on a further run, with no atom moved. All the others leave it out. In our tests on six compounds, our DFT code and VASP differed by 0.01 eV per atom on average in the coupling's effect on the formation energy.", "The hull is built from a list of measured and predicted phases of these elements, in the same method. Most of those were relaxed by a learned potential and then loosely by DFT, which in a few left the potential's cell as it was.", "Without spin–orbit coupling, which lowers free atoms of Tl, Pb, Bi and Po, the cohesive energy is too high.", "A label such as Ga1 counts that element's sites, in the structure's order.", "The formation energy is relative to hcp Tl, fcc In, α-Ga and solid I₂.", "Our list of phases has no other structure of this formula, so none was compared.", "Without spin–orbit coupling, the gap in r²SCAN+rVV10 of a halide of Tl or Pb is typically about 10% too narrow.", "With spin–orbit coupling a gap in r²SCAN+rVV10 is usually too narrow, so it needn't be nearer the real one than the gap without."], "structure": {"cell": {"a": 10.893, "c": 8.959}, "sites": [["Tl", "2a", 0, 0, 0], ["In", "2c", 0, 0.5, 0.25], ["Ga", "2b", 0, 0, 0.5], ["Ga", "2d", 0, 0.5, 0.75], ["I", "8i", 0.189, 0, 0.6704], ["I", "8i", 0.3131, 0, 0.0776]], "relaxed_in": "r²SCAN+rVV10", "before_relaxation": {"source": "a calculated one from the Alexandria database", "space_group": "I-4m2", "cell": {"a": 11.515, "c": 8.975}, "sites": [["Tl", "2a", 0, 0, 0], ["In", "2c", 0, 0.5, 0.25], ["Ga", "2b", 0, 0, 0.5], ["Ga", "2d", 0, 0.5, 0.75], ["I", "8i", 0.1806, 0, 0.6732], ["I", "8i", 0.3214, 0, 0.0741]]}}, "values": {"formation_energy_eV_per_atom": -0.556, "energy_above_hull_meV_per_atom": 49, "cohesive_energy_eV_per_atom": 2.45, "band_gap_eV": 2.13, "gap_is_direct": false, "least_direct_gap_eV": 2.15, "density_g_per_cm3": 4.6, "volume_Å3_per_atom": 44.3, "magnetic_order": "none", "formation_energy_with_spin_orbit_eV_per_atom": -0.53, "band_gap_with_spin_orbit_eV": 1.9, "least_direct_gap_with_spin_orbit_eV": 1.9, "dimensions_of_bonding": 3, "is_polar": false, "nearest_neighbours_Å": {"Ga–I": 2.56, "In–I": 3.46, "Tl–I": 3.48}, "neighbours": {"Tl": "8 I (4 at 3.48 and 4 at 3.60 Å) [distorted TlI₈ triangular dodecahedron]", "In": "8 I (4 at 3.46 and 4 at 3.57 Å) [distorted InI₈ triangular dodecahedron]", "Ga1": "4 I at 2.56 Å [GaI₄ tetrahedron]", "Ga2": "4 I at 2.56 Å [GaI₄ tetrahedron]", "I1": "1 Ga at 2.56 Å, 1 In at 3.46 Å and 1 Tl at 3.60 Å", "I2": "1 Ga at 2.56 Å, 1 Tl at 3.48 Å and 1 In at 3.57 Å"}, "lowest_mixture_of_other_formulas": [{"formula": "InGaI4", "space_group": "P2_1/c", "share_of_atoms": 0.5, "formation_energy_eV_per_atom": -0.562, "structure_is_by_analogy": true}, {"formula": "TlGaI4", "space_group": "P2_1/c", "share_of_atoms": 0.5, "formation_energy_eV_per_atom": -0.649, "structure_is_from": "the Materials Project"}], "energy_above_that_mixture_meV_per_atom": 49}, "notes_on_the_results": {"notes": ["Through its 8 I, Tl shares edges with 4 In and 2 Ga, and corners with 4 Ga. Through its 8 I, In shares edges with 4 Tl and 2 Ga, and corners with 4 Ga. Through its 4 I, Ga1 shares edges with 2 Tl, and corners with 4 In. Through its 4 I, Ga2 shares edges with 2 In, and corners with 4 Tl.", "No moments survive from a start with parallel spins.", "The band gap is indirect, from the zone-boundary point k = (0.5, 0.5, 0) to the zone-boundary point k = (0.5, 0.5, 0.5). The least direct gap lies at the zone-boundary point k = (0.5, 0.5, 0.5). Here k is in the reciprocal axes of the conventional cell."], "on_the_method": {"known_error": "On compounds with a large volume per atom in our tests, it missed measured formation enthalpies by 0.06 eV per atom and volumes by 1.7% on average. Its competing phases and elements may have used any of our builds. Put on one zero, their energies agreed within 0.13 meV per atom in nine of ten, but about one magnetic run in fifty ended in another state."}}, "run_times": {"relaxation_and_ground_state": ["The learned potential PET-MAD, first guess at the structure, which DFT may not use (12 atoms): 10 s on 4 vCPUs (AMD EPYC).", "Our DFT code, r²SCAN+rVV10 single point, 2 runs (12 atoms, 3×3×3 k-mesh): 18 s and 55 s (spin-polarised) on 4 vCPUs (Intel Xeon).", "Our DFT code, r²SCAN+rVV10 relaxation, 2 runs (12 atoms): 7 s (3×3×3 k-mesh, 6 steps) and 17 s (96 k-points, 2 steps) on 16 vCPUs.", "Our DFT code, r²SCAN+rVV10 single point with band energies (12 atoms, 3×3×3 k-mesh, bands at 26 k-points): 20 s on 16 vCPUs (Intel Xeon).", "Our DFT code, r²SCAN+rVV10 single point with band energies (12 atoms, 3×3×3 k-mesh, bands at 14 k-points): 40 s on 4 vCPUs (Intel Xeon).", "Our DFT code, r²SCAN+rVV10+SOC single point with band energies, 2 runs (12 atoms, 3×3×3 k-mesh): 10 s (with a search for the band edges over many further k-points) and 26 s (bands at 10 k-points) on 16 vCPUs (AMD EPYC).", "Together these used 30 vCPU-minutes."]}}